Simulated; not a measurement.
{"formula": "CsTlIrF6", "space_group": "P312", "property": "electric field gradients and quadrupole couplings", "method": {"name": "r²SCAN", "program": "dft", "known_error": "These runs use the DFT code's usual PAW data, as the ground state did."}, "notes": ["The gradients are for atoms at rest. Vzz is the tensor's principal value of largest size. A coupling is the size of eQVzz/h, for the isotope's tabulated quadrupole moment Q (Stone, IAEA, INDC(NDS)-0833, 2021).", "Spin–orbit coupling is left out, which can move the gradients at and beside Tl and Ir. In our tests it moved some heavy elements' by next to nothing, and Bi's in Bi₂Se₃ by over half.", "We haven't compared a gradient at Tl with measurement, so the known error doesn't cover it.", "The gradients are those of the magnetic state, whose order, uneven filling of the orbitals or slight distortion can give a site a gradient or an asymmetry that the structure's symmetry forbids. Where it makes a site's atoms differ, the largest is given. An NQR line leaves out the hyperfine field of that order, which would split it.", "The gradient at Ir depends on how its open d shell is filled, which spin–orbit coupling, left out here, can change. In our tests on four salts of Fe with nearly degenerate d orbitals, the splittings were mostly 1.6 to 3 times too large.", "The remaining notes are on the crystal's structure and ground state.", "The magnetic orders were compared without spin–orbit coupling, which is strong on Ir, and can change which is lowest.", "r²SCAN can choose the wrong magnetic order, or give one to a crystal that really has none."], "caution": "The crystal's structure or ground state is in some doubt; see the notes after the results.", "structure": {"cell": {"a": 6.497, "c": 5.65}, "sites": [["Cs", "1a", 0, 0, 0], ["Tl", "1d", "1/3", "2/3", 0.5], ["Ir", "1f", "2/3", "1/3", 0.5], ["F", "6l", 0.4201, 0.0871, 0.697]], "relaxed_in": "r²SCAN", "starting_structure": "a calculated one from the Alexandria database"}, "values": {"sites": {"Cs": {"Vzz_1e21_V_per_m2": 0.26, "asymmetry": 0.0, "isotope": "133Cs", "quadrupole_coupling_size_MHz": 0.021, "highest_NQR_line_MHz": 0.005}, "Tl": {"Vzz_1e21_V_per_m2": 11.5, "asymmetry": 0.0}, "Ir": {"Vzz_1e21_V_per_m2": 44.8, "asymmetry": 0.0, "Vzz_axis": "along c", "isotope": "191Ir", "quadrupole_coupling_size_MHz": 884, "highest_NQR_line_MHz": 442}, "F": {"Vzz_1e21_V_per_m2": 16.2, "asymmetry": 0.25}}}, "ground_state": {"method": "r²SCAN", "program": "dft", "energy_above_hull_meV_per_atom": 59, "magnetic_order": "antiferromagnetic", "kind_of_order_is_decided_in_this_method": false}, "notes_on_the_results": {"notes": ["The gradient at Ir is less sure than the known error says.", "The remaining notes are on the crystal's structure and ground state.", "The magnetic order is undecided, since the lowest states are too close to rank with confidence.", "Without a U, the gap in r²SCAN of a compound with moments on an open d shell can be several times too narrow.", "We don't give the band gap with spin–orbit coupling, which is in doubt."]}, "run_times": {"this_property": ["r²SCAN single point with electric field gradients (18 atoms, 144 k-points, spin-polarised): 3.0 min on 4 vCPUs (Intel Xeon)."]}}